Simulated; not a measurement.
{"formula": "CsHSO4", "space_group": "P2_1/c", "property": "band gap", "method": {"name": "HSE06, without phonons or spin–orbit coupling, but for the values that name the coupling", "program": "dft"}, "notes": ["Coordinates of k are in the reciprocal axes of the conventional cell."], "values": {"band_gap_eV": 7.44, "gap_type": "direct", "valence_top_at": "Γ", "conduction_bottom_at": "Γ", "least_direct_gap_eV": 7.44, "band_gap_with_spin_orbit_eV": 7.44}, "structure": {"cell": {"a": 8.195, "b": 5.792, "c": 11.084, "beta": 119.07}, "sites": [["Cs", "4e", 0.2143, 0.2417, 0.3464], ["H", "4e", 0.5335, 0.0096, 0.7832], ["S", "4e", 0.2555, 0.7336, 0.1019], ["O", "4e", 0.1083, 0.7376, 0.96], ["O", "4e", 0.1965, 0.7463, 0.206], ["O", "4e", 0.3717, 0.5388, 0.6167], ["O", "4e", 0.3869, 0.5397, 0.1292]], "relaxed_in": "r²SCAN", "starting_structure": "a measured one from the Crystallography Open Database"}, "ground_state": {"method": "r²SCAN", "program": "dft", "energy_above_hull_meV_per_atom": 0, "band_gap_eV": 6.35, "magnetic_order": "none"}, "notes_on_the_results": {"notes": ["The valence bands are as high at a point near k = (0.14, 0.02, 0.03), to within 0.01 eV.", "Spin–orbit coupling doesn't change the gap in r²SCAN on this structure, and so is taken not to change HSE06's."], "on_the_method": {"known_error": "In our tests on 19 crystals other than halides to which it gave over 6 eV, HSE06 missed the measured gap, mostly an edge of absorption, by 0.65 eV on average, and was usually too narrow."}}, "run_times": {"this_property": ["HSE06 single point with band energies (28 atoms, 12 k-points, bands at 7 k-points): 37 s on 16 vCPUs (AMD EPYC).", "r²SCAN+SOC single point with band energies (28 atoms, 24 k-points, with a search for the band edges over many further k-points): 19 s on 16 vCPUs (AMD EPYC).", "Together these used 15 vCPU-minutes.", "Of these, the runs added for a study of the band edges with spin–orbit coupling (methods run: r²SCAN+SOC) used 5.1 vCPU-minutes.", "A calculation may also rest on runs that weren't added for it."]}}